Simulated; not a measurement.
{"formula": "Nb2V4W5", "space_group": "P-1", "property": "relaxed structure and formation energy", "method": {"name": "r²SCAN", "program": "our DFT code", "known_error": "On alloys and other crystals with few anions or none in our tests, it missed measured formation enthalpies by 0.05 eV per atom and volumes by 1.5% on average. Its competing phases and elements may have used any of our builds. Put on one zero, their energies agreed within 0.13 meV per atom in nine of ten, but about one magnetic run in fifty ended in another state."}, "notes": ["A learned potential took the relaxation's first steps, and DFT finished it. No distortion of lower symmetry was looked for, except any that an order of spins or orbitals brings, so the crystal may be unstable against one.", "The values with spin–orbit coupling rest on a further run, with no atom moved. All the others leave it out. In our tests on six compounds, our DFT code and VASP differed by 0.01 eV per atom on average in the coupling's effect on the formation energy.", "The hull is built from a list of measured and predicted phases of these elements, in the same method. Most of those were relaxed by a learned potential and then loosely by DFT, which in a few left the potential's cell as it was.", "In our tests the cohesive energies of 22 transition metals missed by 0.4 eV per atom on average, and a compound carries its elements' errors in proportion.", "The states at the Fermi level are averaged over about 0.1 eV.", "A label such as V1 counts that element's sites, in the structure's order.", "The formation energy is relative to bcc Nb, bcc V and bcc W.", "Our list of phases has no other structure of this formula, so none was compared."], "values": {"formation_energy_eV_per_atom": -0.032, "energy_above_hull_meV_per_atom": 57, "cohesive_energy_eV_per_atom": 6.52, "band_gap_eV": 0.0, "states_at_fermi_level_per_eV_per_atom": 0.87, "unenhanced_sommerfeld_coefficient_mJ_per_K2_per_mol_of_atoms": 2.06, "density_g_per_cm3": 12.9, "volume_Å3_per_atom": 15.31, "magnetic_order": "none", "formation_energy_with_spin_orbit_eV_per_atom": -0.022, "band_gap_with_spin_orbit_eV": 0.0, "states_at_fermi_level_with_spin_orbit_per_eV_per_atom": 0.89, "dimensions_of_bonding": 3, "is_polar": false, "nearest_neighbours_Å": {"V–W": 2.6, "Nb–V": 2.65}, "neighbours": {"Nb": "4 V (2 at 2.65 to 2.69 and 2 at 3.09 to 3.11 Å), 4 Nb (2 at 2.74, 1 at 2.81 and 1 at 3.24 Å) and 6 W (3 at 2.79 to 2.81 and 3 at 3.19 to 3.23 Å)", "V1": "8 W (4 at 2.60 to 2.68 and 4 at 3.06 to 3.11 Å) and 6 V at 2.65 to 3.07 Å", "V2": "4 W (1 at 2.61, 1 at 2.62 and 2 at 3.08 Å), 4 Nb (2 at 2.65 to 2.69 and 2 at 3.09 to 3.11 Å) and 6 V at 2.67 to 3.32 Å", "W1": "4 V (2 at 2.68 and 2 at 3.11 Å) and 10 W (6 at 2.69 to 2.74 and 4 at 3.11 to 3.13 Å)", "W2": "6 V (3 at 2.60 to 2.65 and 3 at 3.06 to 3.09 Å), 6 W (4 at 2.70 to 2.76 and 2 at 3.13 to 3.19 Å) and 2 Nb at 2.79 and 3.19 Å", "W3": "4 V (2 at 2.61 to 2.64 and 2 at 3.08 to 3.09 Å), 6 W (4 at 2.69 to 2.76 and 2 at 3.11 to 3.19 Å) and 4 Nb (2 at 2.79 to 2.81 and 2 at 3.20 to 3.23 Å)"}, "lowest_mixture_of_other_formulas": [{"formula": "VW2", "space_group": "I4/mmm", "share_of_atoms": 0.506, "formation_energy_eV_per_atom": -0.096, "structure_is_from": "OQMD"}, {"formula": "Nb2V3W", "space_group": "R-3m", "share_of_atoms": 0.39, "formation_energy_eV_per_atom": -0.089, "structure_is_from": "Alexandria"}, {"formula": "NbW", "space_group": "Fd-3m", "share_of_atoms": 0.104, "formation_energy_eV_per_atom": -0.058, "structure_is_from": "OQMD"}], "energy_above_that_mixture_meV_per_atom": 57}, "structure": {"cell": {"a": 2.743, "b": 6.688, "c": 9.317, "alpha": 91.95, "beta": 95.37, "gamma": 97.67}, "sites": [["Nb", "2i", 0.0877, 0.8062, 0.455], ["V", "2i", 0.187, 0.6348, 0.9115], ["V", "2i", 0.2732, 0.4523, 0.3532], ["W", "1a", 0, 0, 0], ["W", "2i", 0.3715, 0.2824, 0.824], ["W", "2i", 0.4528, 0.0963, 0.2664]], "relaxed_in": "r²SCAN", "before_relaxation": {"source": "a calculated one from the Alexandria database", "space_group": "P-1", "cell": {"a": 2.764, "b": 6.748, "c": 9.334, "alpha": 92.11, "beta": 95.51, "gamma": 97.77}, "sites": [["Nb", "2i", 0.0873, 0.807, 0.4546], ["V", "2i", 0.1861, 0.6346, 0.9111], ["V", "2i", 0.2731, 0.4525, 0.3541], ["W", "1a", 0, 0, 0], ["W", "2i", 0.3721, 0.2821, 0.8242], ["W", "2i", 0.4535, 0.0963, 0.2666]]}}, "notes_on_the_results": {"notes": ["No lower state came from starting with parallel or opposed spins."]}, "run_times": {"relaxation_and_ground_state": ["The learned potential PET-OMat, first guess at the structure, which DFT may not use (11 atoms): 10 s on 4 vCPUs (AMD EPYC).", "Our DFT code, r²SCAN single point (11 atoms, 60 k-points, spin-polarised): 37 s on 4 vCPUs (AMD EPYC).", "Our DFT code, r²SCAN single point, 21 runs: from 9 s (11 atoms, 208 k-points, light settings) to 37 s (22 atoms, 120 k-points, spin-polarised, light settings) on 16 vCPUs (AMD EPYC), summing to 6.9 min.", "Our DFT code, r²SCAN relaxation, 2 runs (11 atoms): 19 s (240 k-points, 7 steps) and 44 s (576 k-points, 5 steps) on 16 vCPUs (AMD EPYC).", "Our DFT code, r²SCAN single point with band energies (11 atoms, 280 k-points, bands at 714 k-points): 28 s on 16 vCPUs (AMD EPYC).", "Our DFT code, r²SCAN single point with density of states (11 atoms, 132 k-points, 1,056-point k-mesh for the density of states): 18 s on 16 vCPUs (AMD EPYC).", "Our DFT code, r²SCAN+SOC single point with density of states (11 atoms, 132 k-points, 1,056-point k-mesh for the density of states): 90 s on 16 vCPUs (AMD EPYC).", "Together these used 2.8 vCPU-hours."]}}